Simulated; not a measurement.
{"formula": "LaPt2In", "space_group": "P6_3/mmc", "property": "surface energy and work function", "of": {"face": "(1 0 -1 0)", "terminations": ["2 In, with LaPt2 at 1.34 Å beneath it as cut", "LaPt2, with LaPt2 at 1.34 Å beneath it as cut"]}, "method": {"name": "r²SCAN on a slab", "program": "dft", "known_error": "In our r²SCAN tests, work functions were 0.2 eV too low on average and up to 0.7 (37 faces of 16 crystals), and five elements' mean surface energies within 21% of measurement; compounds' are untested."}, "notes": ["The surface stress is rough: in our test on one face of a metal, it went from 0.8 to 1.9 N/m with the mesh and the thickness.", "The cut breaks 13.6 La–In (3.58 Å), 13.6 Pt–In (2.78 Å), 9.1 La–Pt (3.12 Å) and 4.5 Pt–Pt (3.08 Å) bonds per nm², for the two new faces together.", "The slab's two sides differ, so its energy and stress are their means, and any pair of numbers is in the order of the terminations.", "The slab is bare and stoichiometric. A learned potential (PET-OMat) chose its cut and starting positions, from which r²SCAN relaxed it, with its middle held. A reconstruction may have been missed, and no other thickness was tried.", "The values leave out spin–orbit coupling."], "caution": "The crystal's structure or ground state is in some doubt; see the notes after the results.", "structure": {"cell": {"a": 4.629, "c": 9.502}, "sites": [["La", "2c", "1/3", "2/3", 0.25], ["Pt", "4f", "1/3", "2/3", 0.5803], ["In", "2a", 0, 0, 0]], "relaxed_in": "r²SCAN", "starting_structure": "a calculated one from the Alexandria database", "slab": {"atoms": 24, "thickness_A": 12.0, "surface_cell": {"a": 4.63, "b": 9.5, "gamma": 90.0}}}, "values": {"mean_surface_energy_J_per_m2": 1.19, "work_function_eV": [3.87, 3.29], "mean_tensile_surface_stress_averaged_over_directions_N_per_m": 1.6, "outer_atoms_move_out_from_slab_middle_A": [{"In": -0.07}, {"La": -0.12, "Pt": -0.2}]}, "ground_state": {"method": "r²SCAN", "program": "dft", "energy_above_hull_meV_per_atom": 5, "magnetic_order": "none"}, "notes_on_the_results": {"notes": ["Another cut of this face gives 1.17 J/m².", "The remaining notes are on the crystal's structure and ground state.", "Another structure of this formula, one built by analogy with a form of LiLaPt₂, in space group Pnma, lies 5 meV per atom below the crystal."]}, "run_times": {"this_property": ["The learned potential PET-OMat, first guess at the structure, which DFT may not use (8 atoms): 7 s on 4 vCPUs (AMD EPYC).", "The learned potential PET-OMat, screening and relaxations of candidate slabs, 3 runs (at most 112 atoms): from 40 s (1 face) to 4.3 min (13 faces) on 16 vCPUs, summing to 6.3 min.", "r²SCAN relaxation in a fixed cell, 7 runs (cell with vacuum): from 13 s (16 atoms, 64 k-points, 5 steps) to 9.3 min (80 atoms, 16 k-points, 6 steps) on 16 vCPUs, summing to 19 min.", "r²SCAN single point, 11 runs: from 18 s (16 atoms, 588 k-points) to 3.2 min (40 atoms, 48 k-points, cell with vacuum) on 16 vCPUs, summing to 17 min.", "r²SCAN single point, 2 runs (8 atoms): 22 s (1,008 k-points) and 89 s (1,224 k-points) on 4 vCPUs (Intel Xeon).", "Together these used 11 vCPU-hours.", "These runs were for 7 cuts of its faces together."]}}